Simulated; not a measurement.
{"formula": "YMgCu4", "space_group": "F-43m", "property": "Raman spectrum", "method": {"name": "harmonic modes at Γ, from force constants by perturbation theory in r²SCAN", "program": "The DFT code, with our own scripts for the modes and their symmetries", "known_error": "In our tests on 8 metals, half of 23 measured Raman lines were met within 2.1%, but three were 13 to 15% off."}, "notes": ["The lines' areas aren't calculated.", "The k-points can move a metal's low modes far: in our tests a denser mesh raised one by half in one metal, and made a large imaginary one real in another."], "caution": "Some of these results are doubtful; see the notes after them.", "values": {"lines_allowed_by_symmetry": 5, "strongest_line_cm-1": null, "strongest_line_percent_of_area": null, "strongest_line_efficiency_1e-9_per_cm_per_sr": null, "total_efficiency_1e-9_per_cm_per_sr": null, "lines": [{"frequency_cm-1": 126, "symmetry": "T2", "kinetic_energy_and_motion": "Cu 47%, Y 46%"}, {"frequency_cm-1": 159, "symmetry": "E", "kinetic_energy_and_motion": "Cu 100%"}, {"frequency_cm-1": 198, "symmetry": "T2", "kinetic_energy_and_motion": "Cu 83%, Y 15%"}, {"frequency_cm-1": 239, "symmetry": "T2", "kinetic_energy_and_motion": "Mg 85%"}, {"frequency_cm-1": 256, "symmetry": "A1", "kinetic_energy_and_motion": "Cu 100%"}], "optical_modes_by_where_symmetry_allows_them": {"Raman": "A1 + E", "Raman and infrared": "3T2", "neither Raman nor infrared": "T1"}}, "structure": {"cell": {"a": 7.169}, "sites": [["Y", "4a", 0, 0, 0], ["Mg", "4c", 0.25, 0.25, 0.25], ["Cu", "16e", 0.6236, 0.6236, 0.6236]], "relaxed_in": "r²SCAN", "starting_structure": "a calculated one from the Materials Project"}, "ground_state": {"method": "r²SCAN", "program": "dft", "energy_above_hull_meV_per_atom": 0, "magnetic_order": "none"}, "notes_on_the_results": {"notes": ["In r²SCAN the crystal has no gap, so any laser would be in resonance.", "A separate calculation of its harmonic spectrum, by frozen waves, found no imaginary mode at its own wavevectors."]}, "run_times": {"this_property": ["r²SCAN DFPT Γ-point phonons with their ground state (6 atoms, 1,024 k-points): 4.5 min on 16 vCPUs (AMD EPYC)."]}}